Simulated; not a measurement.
{"property": "binding energies and charge levels of a defect pair", "host": "crystalline InGaZnO₄, with Ga and Zn ordered in rows", "formula": "InGaZnO4", "space_group": "P2/m", "defect": "Sn on a site of Ga next to an interstitial F", "symbol": "Sn_Ga–F_i", "method": "The defects' values and the gaps are calculated by DFT, and not measured. The main ones are the hybrid HSE06's, with PBE0's and r²SCAN's beside them where those were obtained. The program is the DFT code, a plane-wave PAW code, at 420 eV, with one mean-value k-point in each supercell. In every functional the cell is held at r²SCAN's lattice, and the host's sites and the distances between them are r²SCAN's. At each charge r²SCAN relaxed many starts in the small cell (sites, bonds made or broken, spins and random moves), and the best of those in the main cell. HSE06 then relaxed the best few at the charges that might be stable, with further starts where a carrier might settle on one atom. PBE0, whose gap is wider, relaxed HSE06's lowest states again. Charged cells have Kumagai and Oba's correction (Phys. Rev. B 89, 195205), by our own code, with the static permittivity. Band edges are the perfect crystal's in the same functional, a hybrid's from a coarse mesh plus r²SCAN's change to a fine one, and they aren't shifted to the measured gap. As a check of the size, r²SCAN's lowest structures were relaxed again in the large cell. There is no spin–orbit coupling, dispersion term or vibrational energy. Each run's spin is collinear and fixed. Open shells with no net spin were tried only on dangling bonds in a covalent crystal, or where some moments had turned over by themselves. Holes on separate anions were mostly tried only with parallel spins, so their net spin is undecided.", "known_error": "Against 60 measured levels of pairs, most of them in Si and none a deep one in an oxide, this method's HSE06 missed by 0.09 eV on average and by at most 0.42, so close levels or spins may be in the wrong order, and 14 of the 60 came out metastable or at or beyond a band's edge. Against 18 measured binding energies HSE06 missed by 0.21 eV on average and by at most 0.74, nearly always binding too strongly. Other functionals' values weren't checked against measurements. Levels in wide-gap oxides and nitrides are probably less sure, since they move with the share of exact exchange. The large cell moved about 95% of r²SCAN's levels and bindings by 0.09 eV or less, though it tends to move a layered host's further. Searching 61 defects again, with three times the random moves, found a lower state in HSE06 for 5 of them, by 0.2 to 0.5 eV, and at 7 of 183 stable charges.", "definitions": "The two parts are nearest neighbours of their kinds of site, and an interstitial lies beside its partner or on an atom beside it. A binding energy is the separate parts' energy less the pair's, so it's positive where they attract. At a fixed charge the parts share it in the cheapest way that their counted states allow, which may leave a hole (h⁺) or an electron (e⁻) to the crystal. At a given Fermi level each has its own stable charge, and electrons come and go at that level. A neutral defect is the lowest of its neutral state and its charged ones with their carriers given to the crystal, at the band's edge or self-trapped. Each charge has the lowest sites, shape and spin that were found for it, so a level may join states on unlike sites. Levels are thermodynamic. Stable charges, structures and unlabelled values are HSE06's. A level at or just beyond an edge is of a localised state, and may lie inside the real gap, above all where HSE06's is too narrow. Another functional's values are for the same charges, from its own valence band, and may lie outside its own gap. They're left out where no such state was obtained in it, or its lowest isn't counted. A state isn't counted if a carrier has over 30% of its weight spread on the far half of the atoms, so shallow, hydrogen-like levels are missing, and such a donor or acceptor shows as charged across the gap. Nor is one in which the host breaks down at an extreme charge, by joining its anions with more holes than the parts bring or by further atoms leaving their sites, though most that have a milder charge's shape do count, as do most pairs with v_O at +2. Such states weren't searched in full. A state's energy is its cell's less the perfect cell's, with its electrons exchanged at the valence band's top and no reservoir for its atoms. Its nearest atoms are in Å from its middle. An atom's moment is the spin in its share of the cell, which can be a neighbour's dangling bond's. A small v is a vacancy.", "notes_with_values_in_HSE06_unless_they_name_another_method": ["Some of these results are doubtful; see the notes after them."], "band_gap_eV": {"HSE06": 2.98, "PBE0": 3.68, "r2SCAN": 1.78}, "binding_energies": {"at_fixed_charge": [{"reaction": "Sn_Ga(+1) + F_i(0) → Sn_Ga–F_i(+1)", "binding_eV": {"HSE06": 0.58, "PBE0": 0.58, "r2SCAN": 0.5, "r2SCAN_in_the_large_cell": 0.55}}, {"reaction": "Sn_Ga(+1) + F_i(-1) → Sn_Ga–F_i(0)", "binding_eV": {"HSE06": 0.88, "PBE0": 0.88, "r2SCAN": 0.88, "r2SCAN_in_the_large_cell": 0.89}}], "by_fermi_level_in_HSE06": [{"fermi_level": "the valence band's top", "reaction": "Sn_Ga(+1) + F_i(+2) + 2 e⁻ → Sn_Ga–F_i(+1)", "binding_eV": {"HSE06": 0.12}}, {"fermi_level": "mid-gap", "reaction": "Sn_Ga(+1) + F_i(-1) → Sn_Ga–F_i(0)", "binding_eV": {"HSE06": 0.88}}, {"fermi_level": "the conduction band's bottom", "reaction": "Sn_Ga(+1) + F_i(-1) → Sn_Ga–F_i(0)", "binding_eV": {"HSE06": 0.88}}], "between_neutral_defects_in_HSE06": {"binding_eV": {"HSE06": 2.96}, "with_their_carriers_in_the_crystal": ["Sn_Ga(+1)"]}}, "stable_charges_in_HSE06": [1, 0], "charge_transition_levels": [{"transition": "(+1/0)", "above_valence_band_eV": {"HSE06": 0.59, "PBE0": 0.98, "r2SCAN": -0.18, "r2SCAN_in_the_large_cell": -0.14}, "below_conduction_band_in_HSE06_eV": 2.39}], "parts_alone": {"Sn_Ga": {"stable_charges_in_HSE06": [1], "charge_transition_levels": []}, "F_i": {"stable_charges_in_HSE06": [2, 1, 0, -1], "charge_transition_levels": [{"transition": "(+2/+1)", "above_valence_band_eV": {"HSE06": 0.04, "PBE0": 0.41, "r2SCAN": -0.39}, "below_conduction_band_in_HSE06_eV": 2.95}, {"transition": "(+1/0)", "above_valence_band_eV": {"HSE06": 0.42, "PBE0": 0.8, "r2SCAN": -0.15}, "below_conduction_band_in_HSE06_eV": 2.56}, {"transition": "(0/-1)", "above_valence_band_eV": {"HSE06": 0.9, "PBE0": 1.29, "r2SCAN": 0.2, "r2SCAN_in_the_large_cell": 0.2}, "below_conduction_band_in_HSE06_eV": 2.08}]}}, "states": [{"method": "HSE06", "charge": 2, "stable_for_fermi_levels_eV": null, "net_spin_μB": 2, "structure": "One F lies between the sites, with 2 Zn at 1.94 to 1.99 Å, 1 Sn at 2.11 Å and 5 O at 2.35 to 2.51 Å. One Sn lies on a 5-fold site of Ga, with 5 O at 2.00 to 2.12 Å and 1 F at 2.11 Å. Those two atoms are 2.11 Å apart. Its largest moments, in μB, are 0.49 on O, 0.48 on O, 0.47 on O and 0.30 on O.", "energy_eV": {"HSE06": -3050.777}, "of_which_Kumagai_Oba_correction_eV": 0.702}, {"method": "HSE06", "charge": 1, "stable_for_fermi_levels_eV": [0.0, 0.59], "net_spin_μB": 1, "structure": "One F lies between the sites, with 2 Zn at 1.95 Å, 1 Sn at 2.07 Å and 3 O at 2.29 to 2.36 Å. One Sn lies on a 5-fold site of Ga, with 5 O at 2.00 to 2.11 Å and 1 F at 2.07 Å. Those two atoms are 2.07 Å apart. Its largest moments, in μB, are 0.53 on O and 0.43 on O.", "energy_eV": {"HSE06": -3051.066}, "of_which_Kumagai_Oba_correction_eV": 0.244, "nearest_atoms": ["F 0.90 0.51 -0.07", "Sn -0.90 -0.51 0.07", "Zn 2.39 -0.74 0.00", "Zn 0.58 2.44 0.00", "O -2.61 -1.51 0.34", "O -0.97 -0.56 -1.94", "O 0.64 -1.80 0.29", "O -1.23 1.47 0.31", "O -0.99 -0.57 2.19", "O 2.76 1.63 0.66", "O 2.34 -0.59 -1.99", "O 0.66 2.33 -2.00", "O 2.40 -0.53 2.27", "O 0.73 2.35 2.29", "O 3.96 2.29 2.41"], "next_state_found": {"method": "HSE06", "higher_by_eV": {"HSE06": 0.52}, "net_spin_μB": 1, "structure": "One F lies between the sites, with 2 Zn at 2.03 to 2.14 Å, 1 Sn at 2.08 Å and 6 O at 2.31 to 2.46 Å. One Sn lies on a 5-fold site of Ga, with 5 O at 2.00 to 2.15 Å and 1 F at 2.08 Å. Those two atoms are 2.08 Å apart. Its largest moments, in μB, are 0.57 on O and 0.28 on O."}}, {"method": "HSE06", "charge": 0, "stable_for_fermi_levels_eV": [0.59, 2.98], "net_spin_μB": 0, "structure": "One F lies between the sites, with 1 Sn at 2.02 Å, 2 Zn at 2.04 Å and 6 O at 2.39 to 2.45 Å. One Sn lies on a 5-fold site of Ga, with 5 O at 2.00 to 2.13 Å and 1 F at 2.02 Å. Those two atoms are 2.02 Å apart.", "energy_eV": {"HSE06": -3050.471}, "of_which_Kumagai_Oba_correction_eV": 0, "nearest_atoms": ["F 0.82 0.47 -0.35", "Sn -0.82 -0.47 0.35", "O -2.53 -1.47 0.65", "O 0.78 -1.69 0.66", "O -1.07 1.52 0.66", "O -0.97 -0.56 -1.67", "Zn 2.51 -0.47 0.28", "Zn 0.85 2.41 0.28", "O -0.89 -0.51 2.49", "O 2.64 1.53 0.76", "O 2.50 -0.57 -1.74", "O 0.76 2.45 -1.75", "In 2.45 1.41 -2.66"], "next_state_found": {"method": "HSE06", "higher_by_eV": {"HSE06": 0.1}, "net_spin_μB": 0, "structure": "One F lies between the sites, with 1 Sn at 2.06 Å, 4 Zn at 2.16 to 2.48 Å, 6 O at 2.28 to 2.45 Å and 1 Ga at 2.48 Å. One Sn lies on a 5-fold site of Ga, with 5 O at 1.99 to 2.13 Å and 1 F at 2.06 Å. Those two atoms are 2.06 Å apart."}}], "search": {"charges_tried": [-2, -1, 0, 1, 2], "r2SCAN_relaxations_in_the_small_cell": 363, "r2SCAN_relaxations_in_the_main_cell": 33, "HSE06_relaxations": 14}, "host_crystal": {"lattice": "relaxed in r²SCAN", "primitive_cell_Å": ["6.6339 0.0247 0.0277", "-1.6478 2.8541 0.0000", "1.6985 0.9806 8.6079"], "atoms_Å": ["Ga 1.6543 2.8578 0.0470", "In 1.6927 2.8800 5.5759", "Ga 0.0327 1.9216 2.4968", "O 1.6350 2.8467 2.2002", "O 0.0520 1.9327 0.3436", "O 6.6606 1.9428 4.4664", "O 5.0066 0.9878 6.7130", "Zn 1.6929 0.9774 8.5639", "In 5.0097 2.8923 5.5897", "Zn 3.3403 1.9285 2.5878", "O 5.0529 2.9173 2.3209", "O 3.2680 1.8868 0.2505", "O 3.3670 1.9440 4.5695", "O 1.6662 0.9620 6.5822"], "static_permittivity_in_r2SCAN_xx_yy_zz": [9.2, 9.1, 17.2], "supercells": {"small": {"atoms": 84, "nearest_image_Å": 9.9}, "main": {"atoms": 168, "nearest_image_Å": 13.2, "matrix": [[-2, -3, 1], [0, 3, -1], [-1, -3, -1]], "k_point": [0.147, 0.187, -0.292]}, "large": {"atoms": 336, "nearest_image_Å": 17.3}}}, "notes_on_the_results": {"notes_with_values_in_HSE06_unless_they_name_another_method": ["F_i(+1) is metastable: in r²SCAN the same atoms are 1.12 eV lower as another defect, which isn't counted and wasn't itself searched. There: One F lies 0.48 Å from a 4-fold site of O, with 1 Ga at 1.89 Å, 2 Zn at 2.05 to 2.41 Å and 1 O at 2.33 Å. One O lies 0.90 Å from a 4-fold site of O, with 1 O at 1.45 Å, 1 Ga at 1.86 Å and 1 Zn at 1.99 Å. Those two atoms are 2.33 Å apart. Of the host's other atoms, these have drawn apart: Ga–O from 1.89 to 2.67 Å.", "In r²SCAN, at some Fermi levels, the atoms of F_i are lower as another defect of charge +1, which isn't counted. There: One F lies 0.48 Å from a 4-fold site of O, with 1 Ga at 1.89 Å, 2 Zn at 2.05 to 2.41 Å and 1 O at 2.33 Å. One O lies 0.90 Å from a 4-fold site of O, with 1 O at 1.45 Å, 1 Ga at 1.86 Å and 1 Zn at 1.99 Å. Those two atoms are 2.33 Å apart. Of the host's other atoms, these have drawn apart: Ga–O from 1.89 to 2.67 Å."]}, "run_times": ["search of many r²SCAN relaxations, four at a time, in the small cell, 9 runs (84 to 85 atoms): 1,216 to 2,932 s each on 16 vCPUs (AMD EPYC).", "r²SCAN relaxation, in the main cell, 34 runs: 80 to 451 s each on 8 vCPUs (AMD EPYC, Intel Xeon).", "HSE06 band edges, in the primitive cell (14 atoms): 20 s on 32 vCPUs (AMD EPYC).", "r²SCAN band edges, in the primitive cell, 2 runs (14 atoms): 8 to 75 s each on 32 vCPUs (AMD EPYC).", "HSE06 relaxation, in the main cell, 15 runs: 7 to 31 s each on one H100.", "r²SCAN relaxation, in the large cell: 64 s on 32 vCPUs (AMD EPYC).", "r²SCAN relaxation, in the large cell, 2 runs: 7 to 14 s each on one H100.", "PBE0 relaxation, in the main cell, 3 runs: 7 to 11 s each on one H100.", "PBE0 band edges, in the primitive cell (14 atoms): 19 s on 32 vCPUs (AMD EPYC)."]}